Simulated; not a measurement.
{"formula": "Cs3KNa2As2", "space_group": "P3m1", "property": "band gap", "method": {"name": "HSE06, without phonons or spin–orbit coupling, but for the values that name the coupling", "program": "dft", "known_error": "In our tests on 27 semiconductors to which it gave under 1 eV, HSE06 missed the measured gap by 0.2 eV on average."}, "structure": {"cell": {"a": 5.389, "c": 11.906}, "sites": [["Cs", "1a", 0, 0, 0], ["Cs", "1a", 0, 0, 0.3254], ["Cs", "1b", "1/3", "2/3", 0.5134], ["K", "1b", "1/3", "2/3", 0.8265], ["Na", "1c", "2/3", "1/3", 0.1601], ["Na", "1c", "2/3", "1/3", 0.6862], ["As", "1a", 0, 0, 0.6826], ["As", "1b", "1/3", "2/3", 0.1621]], "relaxed_in": "r²SCAN+rVV10", "starting_structure": "a calculated one from the Open Quantum Materials Database"}, "values": {"band_gap_eV": 0.87, "gap_type": "indirect", "valence_top_at": "H", "conduction_bottom_at": "Γ", "least_direct_gap_eV": 0.91, "least_direct_gap_at": "Γ", "band_gap_with_spin_orbit_eV": 0.84}, "ground_state": {"method": "r²SCAN+rVV10", "program": "dft", "energy_above_hull_meV_per_atom": 12, "band_gap_eV": 0.61, "magnetic_order": "none"}, "notes_on_the_results": {"notes": ["The gap with spin–orbit coupling is HSE06's, less the 0.03 eV that the coupling takes from the gap in r²SCAN on this structure."]}, "run_times": {"this_property": ["HSE06 single point with band energies (8 atoms, 75 k-points, bands at 6 k-points): 91 s on 16 vCPUs (Intel Xeon).", "r²SCAN single point, 2 runs (8 atoms): 7 s (36 k-points) and 21 s (196 k-points) on 4 vCPUs (Intel Xeon).", "r²SCAN single point with band energies, 2 runs (8 atoms, 72 k-points): 15 s (bands at 19 k-points) and 34 s (bands at 69 k-points) on 4 vCPUs (Intel Xeon).", "r²SCAN+SOC single point with band energies (8 atoms, 75 k-points, with a search for the band edges over many further k-points): 23 s on 16 vCPUs (AMD EPYC).", "Together these used 36 vCPU-minutes.", "Of these, the runs added for a study of the band edges with spin–orbit coupling (methods run: r²SCAN, r²SCAN+SOC) used 11 vCPU-minutes.", "A calculation may also rest on runs that weren't added for it."]}}